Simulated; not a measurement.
{"formula": "La2Rh3CuGa4", "space_group": "P-4m2", "property": "relaxed structure and formation energy", "method": {"name": "r²SCAN", "program": "dft", "known_error": "On alloys and other crystals with few anions or none in our tests, it missed measured formation enthalpies by 0.05 eV per atom and volumes by 1.5% on average. Its competing phases and elements may have used any of our builds. Put on one zero, their energies agreed within 0.13 meV per atom in nine of ten, but about one magnetic run in fifty ended in another state."}, "notes": ["A learned potential took the relaxation's first steps, and DFT finished it. No distortion of lower symmetry was looked for, except any that an order of spins or orbitals brings, so the crystal may be unstable against one.", "The hull is built from a list of measured and predicted phases of these elements, in the same method. Most of those were relaxed by a learned potential and then loosely by DFT, which in a few left the potential's cell as it was.", "In our tests the cohesive energies of 22 transition metals missed by 0.4 eV per atom on average, and a compound carries its elements' errors in proportion.", "The states at the Fermi level are averaged over about 0.1 eV.", "A label such as Rh1 counts that element's sites, in the structure's order.", "The formation energy is relative to double hcp La, fcc Rh, fcc Cu and α-Ga.", "Our list of phases has no other structure of this formula, so none was compared."], "values": {"formation_energy_eV_per_atom": -0.744, "energy_above_hull_meV_per_atom": 53, "cohesive_energy_eV_per_atom": 4.69, "band_gap_eV": 0.0, "states_at_fermi_level_per_eV_per_atom": 0.67, "unenhanced_sommerfeld_coefficient_mJ_per_K2_per_mol_of_atoms": 1.57, "density_g_per_cm3": 8.22, "volume_Å3_per_atom": 18.77, "magnetic_order": "none", "dimensions_of_bonding": 3, "is_polar": false, "nearest_neighbours_Å": {"Cu–Ga": 2.48, "Rh–Ga": 2.48, "La–Rh": 3.29}, "neighbours": {"La": "6 Rh (2 at 3.29 and 4 at 3.30 Å), 2 Cu at 3.29 Å and 8 Ga (4 at 3.29 and 4 at 3.36 Å)", "Rh1": "4 Ga at 2.48 Å, 4 Cu at 3.04 Å and 4 La at 3.29 Å [distorted cuboctahedron]", "Rh2": "5 Ga at 2.52 Å and 4 La at 3.30 Å", "Cu": "4 Ga at 2.48 Å, 4 Rh at 3.04 Å and 4 La at 3.29 Å [distorted cuboctahedron]", "Ga1 and Ga2": "4 Rh at 2.52 Å, 4 Ga at 3.04 Å and 4 La at 3.36 Å", "Ga3": "3 Rh (2 at 2.48 and 1 at 2.52 Å), 2 Cu at 2.48 Å and 4 La at 3.29 Å"}, "lowest_mixture_of_other_formulas": [{"formula": "LaRh2Ga2", "space_group": "I4/mmm", "share_of_atoms": 0.5, "formation_energy_eV_per_atom": -0.9, "structure_is_from": "OQMD"}, {"formula": "LaRhCuGa2", "space_group": "P4/nmm", "share_of_atoms": 0.5, "formation_energy_eV_per_atom": -0.694, "structure_is_from": "OQMD"}], "energy_above_that_mixture_meV_per_atom": 53}, "structure": {"cell": {"a": 4.305, "c": 10.126}, "sites": [["La", "2g", 0, 0.5, 0.2455], ["Rh", "1a", 0, 0, 0], ["Rh", "2g", 0, 0.5, 0.6294], ["Cu", "1b", 0.5, 0.5, 0], ["Ga", "1c", 0.5, 0.5, 0.5], ["Ga", "1d", 0, 0, 0.5], ["Ga", "2g", 0, 0.5, 0.8778]], "relaxed_in": "r²SCAN", "before_relaxation": {"source": "a calculated one from the Alexandria database", "space_group": "P-4m2", "cell": {"a": 4.328, "c": 10.26}, "sites": [["La", "2g", 0, 0.5, 0.2459], ["Rh", "1a", 0, 0, 0], ["Rh", "2g", 0, 0.5, 0.6299], ["Cu", "1b", 0.5, 0.5, 0], ["Ga", "1c", 0.5, 0.5, 0.5], ["Ga", "1d", 0, 0, 0.5], ["Ga", "2g", 0, 0.5, 0.8754]]}}, "notes_on_the_results": {"notes": ["No lower state came from starting with parallel or opposed spins."]}, "run_times": {"relaxation_and_ground_state": ["The learned potential PET-MAD, first guess at the structure, which DFT may not use (10 atoms): 13 s on 4 vCPUs (AMD EPYC).", "r²SCAN single point, 9 runs (10 atoms): from 11 s (196 k-points, light settings) to 29 s (486 k-points) on 4 vCPUs, summing to 2.7 min.", "r²SCAN single point, 3 runs (20 atoms, spin-polarised, light settings): from 21 s (98 k-points) to 27 s (128 k-points) on 16 vCPUs, summing to 71 s.", "r²SCAN relaxation (10 atoms, 196 k-points, 5 steps): 32 s on 4 vCPUs (Intel Xeon).", "r²SCAN relaxation (10 atoms, 486 k-points, 5 steps): 20 s on 16 vCPUs (AMD EPYC).", "r²SCAN single point with band energies (10 atoms, 256 k-points, bands at 126 k-points): 15 s on 16 vCPUs (AMD EPYC).", "Together these used 42 vCPU-minutes."]}}